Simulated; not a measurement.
{"formula": "La6RhIr2Au", "space_group": "R3", "property": "orbital make-up of the electronic states", "method": {"name": "r²SCAN, with Löwdin's projections of the states", "program": "our DFT code", "known_error": "In our tests on 61 crystals, our DFT code and VASP agreed within 0.05 eV on a centre and 1 point on a share nine times in ten, but another choice of orbitals often changes a share by 10 to 60% of itself, and typically moves a centre by 0.1 eV, or by 0.3 for an early metal's d and 0.7 for a metal's p."}, "notes": ["Our DFT code projects the states on free atoms' orbitals, made orthogonal by Löwdin's method, and our own script averages over energy, so counts and shares are approximate.", "A shell's centre is the mean energy of the middle 80% of its filled states, over all its element's atoms, and its marks are the means around their 10% and 90% points. Its count includes its share of the bonds, so a formally empty shell has one too.", "Energies are from the Fermi level, and states are counted down to −12 eV, or −17 for La 5d. A shell may have gaps between its marks, so its centre is a mean and needn't be a level. Weight in a distant band can pull a mark far out, and the centre too.", "Densities of states are of both spins, and are converged to about 5%, except beside narrow peaks and in dips. Those at the Fermi level are averaged over about 0.1 eV, so beside a steep edge they take in its tail.", "The rest of the states lies in shells that aren't named, such as most elements' outer s, or in no orbital, as between the atoms. Most metals' empty p shells aren't projected on, so their neighbours' counts and shares take in part of that weight.", "The d shell of La is wide enough to take in part of the neighbours' states, so its weight in the filled states and at the Fermi level can be too high.", "The f shell of La is empty in the free atom, so its count is mixed in from other states, and its weight in the filled states and at the Fermi level depends much on the projection.", "These states are calculated without spin–orbit coupling, which would split Au 5d and Ir 5d."], "values": {"filled_shells": {"La 5d": {"electrons_per_atom": 2.0, "centre_eV": -2.2, "lower_mark_eV": -4.1, "upper_mark_eV": -0.3}, "La 4f": {"electrons_per_atom": 0.2, "centre_eV": -2.2, "lower_mark_eV": -3.7, "upper_mark_eV": -0.3}, "Rh 4d": {"electrons_per_atom": 8.3, "centre_eV": -2.66, "lower_mark_eV": -3.3, "upper_mark_eV": -2.2}, "Ir 5d": {"electrons_per_atom": 8.0, "centre_eV": -2.76, "lower_mark_eV": -3.4, "upper_mark_eV": -2.1}, "Au 5d": {"electrons_per_atom": 9.5, "centre_eV": -5.23, "lower_mark_eV": -5.3, "upper_mark_eV": -5.1}}, "states_at_the_fermi_level_per_eV_per_atom": 0.65, "mean_states_per_eV_per_atom_in_ranges_from_the_fermi_level": {"−1.5 to 0 eV": 0.53, "−0.3 to 0 eV": 0.61, "0 to 0.3 eV": 0.85, "0 to 1.5 eV": 1.27}, "shares_at_the_fermi_level_percent": {"La 5d": 63, "La 4f": 6, "Ir 5d": 4, "Rh 4d": 2, "Au 5d": 1, "the rest": 25}, "states_at_the_fermi_level_per_eV_per_atom_of_its_element": {"La 5d": 0.68, "La 4f": 0.067, "Rh 4d": 0.12, "Ir 5d": 0.13, "Au 5d": 0.035}}, "structure": {"cell": {"a": 7.345, "c": 20.221}, "sites": [["La", "9b", -0.0018, 0.3406, 0], ["La", "9b", 0.041, 0.6954, 0.8289], ["Rh", "3a", 0, 0, 0.0722], ["Ir", "3a", 0, 0, 0.2554], ["Ir", "3a", 0, 0, 0.75], ["Au", "3a", 0, 0, 0.568]], "relaxed_in": "r²SCAN", "starting_structure": "a calculated one from the Alexandria database"}, "ground_state": {"method": "r²SCAN", "program": "our DFT code", "energy_above_hull_meV_per_atom": 60, "magnetic_order": "none"}, "notes_on_the_results": {"notes": ["Within 1.5 eV of the Fermi level the density of states, per eV and atom and averaged over about 0.1 eV, is highest (1.67) at the upper end of that range. Within 1.5 eV of the Fermi level it is lowest (0.080) at the lower end of that range."]}, "run_times": {"this_property": ["Our DFT code, r²SCAN single point with density of states (10 atoms, 6×6×6 k-mesh, 11×11×11 k-mesh for the density of states): 79 s on 16 vCPUs (AMD EPYC)."]}}